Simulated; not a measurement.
{"formula": "Cs3Br2Cl", "space_group": "Immm", "property": "effective masses", "method": {"name": "r²SCAN+rVV10 without spin–orbit coupling or phonons, as the bare bands' conductivity masses, averaged over each edge's carriers at 300 K", "program": "The DFT code and BoltzTraP2 26.3.1", "known_error": "In our tests against HSE06 with spin–orbit coupling, r²SCAN's mean masses were 8% off for the electrons of 12 semiconductors and 13% off for the holes of nine, which were mostly too light."}, "notes": ["A carrier's mass is the harmonic mean over directions.", "The distance to the next band is the least at one k-point, among the states within 0.1 eV of the edge.", "The remaining notes are on the crystal's structure and ground state.", "The gap of a halide in r²SCAN+rVV10 is typically 25 to 35% too narrow, by our tests."], "values": {"electron_mass_mₑ": 0.4, "electron_density_of_states_mass_mₑ": 0.39, "effective_density_of_conduction_states_at_300_K_per_cm3": 6.1e+18, "conduction_bottom_at": "Γ", "distance_to_the_next_conduction_band_eV": 1.14, "hole_mass_mₑ": 2.5, "hole_masses_by_direction_mₑ": {"along b": 0.87, "along a": 23, "along c": 36}, "hole_density_of_states_mass_mₑ": 10, "effective_density_of_valence_states_at_300_K_per_cm3": 7.9e+20, "valence_top_at": "Γ", "distance_to_the_next_valence_band_eV": 0.0}, "structure": {"cell": {"a": 5.032, "b": 7.132, "c": 15.111}, "sites": [["Cs", "2a", 0, 0, 0], ["Cs", "4i", 0, 0, 0.3413], ["Br", "4j", 0.5, 0, 0.1692], ["Cl", "2d", 0.5, 0, 0.5]], "relaxed_in": "r²SCAN+rVV10", "starting_structure": "a calculated one from the Alexandria database"}, "ground_state": {"method": "r²SCAN+rVV10", "program": "dft", "energy_above_hull_meV_per_atom": 44, "magnetic_order": "none"}, "run_times": {"this_property": ["r²SCAN+rVV10 single point with band energies, 2 runs (6 atoms, 48 k-points): 7 s (bands at 42 k-points) and 12 s (bands at 40 k-points) on 4 vCPUs (Intel Xeon).", "r²SCAN+rVV10 single point with band energies, 4 runs (6 atoms, 48 k-points): from 9 s (bands at 250 k-points) to 29 s (bands at 320 k-points) on 16 vCPUs (Intel Xeon), summing to 64 s.", "BoltzTraP2, band interpolation and Boltzmann transport (6 atoms, 8 bands, 538 irreducible k-points): 17 s on 4 vCPUs (AMD EPYC).", "Together these used 19 vCPU-minutes."]}}